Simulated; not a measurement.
{"formula": "Ba3Sc2O5Se", "space_group": "P4/mmm", "property": "effective masses", "method": {"name": "r²SCAN without spin–orbit coupling or phonons, as the bare bands' conductivity masses, averaged over each edge's carriers at 300 K", "program": "The DFT code and BoltzTraP2 26.3.1", "known_error": "In our tests against HSE06 with spin–orbit coupling, r²SCAN's mean masses were 8% off for the electrons of 12 semiconductors and 13% off for the holes of nine, which were mostly too light."}, "notes": ["A carrier's mass is the harmonic mean over directions.", "The distance to the next band is the least at one k-point, among the states within 0.1 eV of the edge.", "Values are capped at 50 mₑ. A heavier mass is only rough, and the interpolation's noise can make it far too light.", "The remaining notes are on the crystal's structure and ground state.", "The gap in r²SCAN is typically 20 to 30% too narrow, by our tests."], "values": {"electron_mass_mₑ": 0.63, "electron_masses_by_direction_mₑ": {"in the ab plane": 0.85, "along c": 0.42}, "electron_density_of_states_mass_mₑ": 0.65, "effective_density_of_conduction_states_at_300_K_per_cm3": 1.3e+19, "conduction_bottom_at": "M", "distance_to_the_next_conduction_band_eV": 1.55, "hole_mass_mₑ": 1.2, "hole_masses_by_direction_mₑ": {"in the ab plane": 0.8, "along c": "over 50"}, "hole_density_of_states_mass_mₑ": 3.8, "effective_density_of_valence_states_at_300_K_per_cm3": 1.9e+20, "valence_top_at": "Γ", "distance_to_the_next_valence_band_eV": 0.0}, "structure": {"cell": {"a": 4.169, "c": 11.54}, "sites": [["Ba", "1a", 0, 0, 0], ["Ba", "2g", 0, 0, 0.3431], ["Sc", "2h", 0.5, 0.5, 0.1713], ["O", "1c", 0.5, 0.5, 0], ["O", "4i", 0, 0.5, 0.195], ["Se", "1d", 0.5, 0.5, 0.5]], "relaxed_in": "r²SCAN", "starting_structure": "a calculated one, made by putting other elements into a structure from the Materials Project or the Crystallography Open Database and relaxing it with the learned potential PET-OMat"}, "ground_state": {"method": "r²SCAN", "program": "dft", "energy_above_hull_meV_per_atom": 0, "magnetic_order": "none"}, "notes_on_the_results": {"notes": ["Holes, whose edge lies at Γ: 0.80 mₑ in the ab plane and 68 along c, with a harmonic mean of 1.19. Their density-of-states mass, with all bands and valleys, is 3.82 mₑ. Two bands meet at the edge."]}, "run_times": {"this_property": ["r²SCAN single point with band energies, 2 runs (11 atoms, 50 k-points): 7 s (bands at 1 k-point) and 11 s (bands at 40 k-points) on 4 vCPUs (AMD EPYC).", "r²SCAN single point with band energies, 5 runs (11 atoms, 50 k-points): from 9 s (bands at 145 k-points) to 17 s (bands at 320 k-points) on 16 vCPUs (AMD EPYC), summing to 58 s.", "BoltzTraP2, band interpolation and Boltzmann transport (11 atoms, 3 bands, 642 irreducible k-points): 11 s on 4 vCPUs (Intel Xeon).", "Together these used 17 vCPU-minutes."]}}